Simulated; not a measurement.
{"formula": "La8CoSn2", "space_group": "C2/m", "property": "Mössbauer parameters", "of": {"nucleus": "119Sn"}, "method": {"name": "r²SCAN", "program": "dft", "known_error": "In our tests its isomer shifts missed 27 measured ones by 0.12 mm/s on average, and its splittings were typically a quarter off, and too large for tin(II)."}, "notes": ["The parameters are for atoms at rest. Velocities are for the γ ray of 23.87 keV. The splitting has the sign of eQVzz, for the excited level's tabulated quadrupole moment Q of −132 mb (Stone, IAEA, INDC(NDS)-0833, 2021).", "The hyperfine field rests on the calculated magnetic order, leaves out its orbital and dipolar parts, and isn't given as a value. At Sb in Pd₂MnSb it was 15% too large (Phys. Rev. C 13, OSTI 7362589).", "The isomer shift is against CaSnO₃ or SnO₂, from the density at the nucleus by a straight line that is fitted to the measured shifts of 27 sites. How well it ranks similar crystals hasn't been tested.", "Spin–orbit coupling is left out, which can move the gradients at and beside Sn. In our tests it moved some heavy elements' by next to nothing, and Bi's in Bi₂Se₃ by over half.", "The gradients are those of the magnetic state, whose order, uneven filling of the orbitals or slight distortion can give a site a gradient or an asymmetry that the structure's symmetry forbids.", "Where the asymmetry is near 1, the signs and Vzz's axis say little.", "The remaining notes are on the crystal's structure and ground state.", "r²SCAN puts the magnetic metals Cr, Fe and Co too low in energy beside many of their compounds, so one that has been made can seem unstable, most of all where that element is among its competing phases."], "caution": "The crystal's structure or ground state is in some doubt; see the notes after the results.", "structure": {"cell": {"a": 18.872, "b": 5.618, "c": 6.808, "beta": 109.07}, "sites": [["La", "4i", 0.0839, 0, 0.7839], ["La", "4i", 0.145, 0, 0.3548], ["La", "4i", 0.2791, 0, 0.8205], ["La", "4i", 0.4975, 0, 0.7812], ["Co", "2a", 0, 0, 0], ["Sn", "4i", 0.3322, 0, 0.3517]], "relaxed_in": "r²SCAN", "starting_structure": "a calculated one from the Alexandria database"}, "values": {"sites": {"Sn": {"isomer_shift_mm_per_s": 1.81, "quadrupole_splitting_mm_per_s": 0.45, "Vzz_1e21_V_per_m2": -4.89, "asymmetry": 0.83, "Vzz_axis": "along b", "contact_hyperfine_field_T": null}}}, "ground_state": {"method": "r²SCAN", "program": "dft", "energy_above_hull_meV_per_atom": 42, "magnetic_order": "antiferromagnetic"}, "notes_on_the_results": {"notes": ["At Sn the calculation gives a contact hyperfine field of size 0.5 T.", "By Löwdin's projections, Sn's valence shell holds 1.35 s and 2.99 p electrons, of which the p orbital along the axis of Vzz holds 1.00 electrons, and the two across it 1.00 each on average. These counts move charge from anions to cations, so they compare only between sites with like neighbours, and to about 0.03 electron. In our tests an imbalance of under 0.2 electron followed the gradient poorly. In a few test crystals an s electron was worth about +3.6 mm/s of shift, and a p electron −0.4.", "The remaining notes are on the crystal's structure and ground state.", "DFT often gives a metal weak moments that the real one lacks, so this one's may not be real."]}, "run_times": {"this_property": ["r²SCAN single point with electric field gradients (22 atoms, 288 k-points, spin-polarised): 10 min on 32 vCPUs (AMD EPYC).", "r²SCAN single point with electric field gradients (22 atoms, 144 k-points, spin-polarised): 2.3 min on 16 vCPUs (AMD EPYC).", "r²SCAN single point, 2 runs (22 atoms, 144 k-points, spin-polarised): 2.6 to 4.8 min each on 16 vCPUs (AMD EPYC).", "Together these used 8.1 vCPU-hours."]}}